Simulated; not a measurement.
{"formula": "Y5Al", "space_group": "P4/mmm", "property": "surface energy and work function", "of": {"face": "(1 0 0)", "terminations": ["Y2Al, with 3 Y at 1.85 Å beneath it as cut", "3 Y, with Y2Al at 1.85 Å beneath it as cut"]}, "method": {"name": "r²SCAN on a slab", "program": "dft", "known_error": "In our r²SCAN tests on four faces of Fe and Ni, work functions were 0.25 to 1.0 eV too low, and Fe's mean surface energy matched measurement; other magnets' are untested."}, "notes": ["The slab was started in the crystal's magnetic order, and no other was tried at the face.", "The surface stress is rough: in our test on one face of a metal, it went from 0.8 to 1.9 N/m with the mesh and the thickness.", "The moments are sizes, for each element's outermost atoms, however deep those lie. Each is within a sphere whose radius is about 0.4 of its atom's shortest bond, so a change in that bond at the face changes the value by that alone.", "The cut breaks 26.4 Y–Y (3.54 to 3.69 Å) and 8.1 Y–Al (3.17 Å) bonds per nm², for the two new faces together.", "The slab's two sides differ, so its energy and stress are their means, and any pair of numbers is in the order of the terminations.", "The slab is bare and stoichiometric. A learned potential (PET-OMat) chose its cut and starting positions, from which r²SCAN relaxed it, with its middle held. A reconstruction may have been missed, and no other thickness was tried.", "The remaining notes are on the crystal's structure and ground state.", "r²SCAN can give a metal moments that are too large, or that the real one lacks, and can choose the wrong order."], "structure": {"cell": {"a": 3.691, "c": 13.343}, "sites": [["Y", "1a", 0, 0, 0], ["Y", "2g", 0, 0, 0.3657], ["Y", "2h", 0.5, 0.5, 0.1863], ["Al", "1d", 0.5, 0.5, 0.5]], "relaxed_in": "r²SCAN", "starting_structure": "a calculated one from the Alexandria database", "slab": {"atoms": 36, "thickness_A": 11.1, "surface_cell": {"a": 3.69, "b": 26.69, "gamma": 90.0}}}, "values": {"mean_surface_energy_J_per_m2": 1.16, "work_function_eV": [3.13, 3.07], "mean_tensile_surface_stress_averaged_over_directions_N_per_m": 0.9, "outer_atoms_move_out_from_slab_middle_A": [{"Y": -0.07, "Al": -0.32}, {"Y": -0.11}], "moment_within_spheres_of_topmost_atoms_μB": [{"Y": 0.22}, {"Y": {"least": 0.16, "greatest": 0.54}}], "their_moment_within_spheres_in_the_crystal_μB": [{"Y": 0.13}, {"Y": {"least": 0.27, "greatest": 0.62}}]}, "ground_state": {"method": "r²SCAN", "program": "dft", "energy_above_hull_meV_per_atom": 49, "magnetic_order": "antiferromagnetic"}, "notes_on_the_results": {"notes": ["Another cut of this face gives 1.14 J/m².", "Another cut of this face gives 1.17 J/m²."]}, "run_times": {"this_property": ["The learned potential PET-OMat, first guess at the structure, which DFT may not use (12 atoms): 10 s on 4 vCPUs (AMD EPYC).", "The learned potential PET-OMat, screening and relaxations of candidate slabs, 4 runs: from 34 s (at most 144 atoms, 1 face) to 4.3 min (at most 96 atoms, 13 faces) on 16 vCPUs, summing to 7.3 min.", "r²SCAN relaxation in a fixed cell, 9 runs (spin-polarised, cell with vacuum): from 47 s (12 atoms, 100 k-points, 4 steps) to 18 min (36 atoms, 20 k-points, 5 steps) on 16 vCPUs, summing to 64 min.", "r²SCAN single point, 10 runs (spin-polarised): from 27 s (12 atoms, 675 k-points) to 9.1 min (48 atoms, 30 k-points, cell with vacuum) on 16 vCPUs, summing to 46 min.", "Together these used 31 vCPU-hours.", "These runs were for 7 cuts of its faces together."]}}